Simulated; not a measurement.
{"formula": "CrPd15In4", "space_group": "P4/mmm", "property": "magnetic ground state among collinear orders", "method": {"name": "r²SCAN", "program": "dft", "known_error": "On metals of V to Ni other than oxides and halides in our tests, it told rightly whether a magnet has a net moment or is an antiferromagnet in 82 of 96, made strong magnets' net moments 14% too large on average, and gave moments to 13 of 22 that have no magnetic order. Its competing phases and elements may have used any of our builds. Put on one zero, their energies agreed within 0.13 meV per atom in nine of ten, but about one magnetic run in fifty ended in another state."}, "notes": ["The moments are spins alone, and a site's is that within a sphere whose radius is about 0.4 of its atom's shortest bond.", "r²SCAN puts the magnetic metals Cr, Fe and Co too low in energy beside many of their compounds, so one that has been made can seem unstable, most of all where that element is among its competing phases.", "Plain r²SCAN's moments in the antiferromagnetic metals that we tested were about right where the measured ones are large, but 1 to 2 μB too high where those are about 2 μB or less. Plain r²SCAN also gives moments, small or large, to many metals that have no magnetic order."], "caution": "Some of these results are doubtful; see the notes after them.", "values": {"magnetic_order": "antiferromagnetic", "kind_of_order_is_decided_in_this_method": true, "net_moment_μB_per_formula_unit": 0.0, "site_moments_μB": {"Cr": [3.33, -3.33]}, "list_of_orders": [{"order": "the ground state's order (spins opposed in all of the Cr–Cr pairs at 3.97 Å and all at 19.96 Å)", "energy_meV_per_magnetic_atom": -131}, {"order": "spins opposed in all of the Cr–Cr pairs at 3.97 Å and none at 19.96 Å", "energy_meV_per_magnetic_atom": -123}, {"order": "spins opposed in half of the Cr–Cr pairs at 3.97 Å and all at 19.96 Å", "energy_meV_per_magnetic_atom": -67}, {"order": "spins opposed in half of the Cr–Cr pairs at 3.97 Å and none at 19.96 Å", "energy_meV_per_magnetic_atom": -62}, {"order": "parallel spins", "energy_meV_per_magnetic_atom": 0}]}, "structure": {"cell": {"a": 3.973, "c": 19.93}, "sites": [["Cr", "1a", 0, 0, 0], ["Pd", "1c", 0.5, 0.5, 0], ["Pd", "2e", 0, 0.5, 0.5], ["Pd", "2h", 0.5, 0.5, 0.1949], ["Pd", "2h", 0.5, 0.5, 0.3982], ["Pd", "4i", 0, 0.5, 0.0945], ["Pd", "4i", 0, 0.5, 0.297], ["In", "2g", 0, 0, 0.1973], ["In", "2g", 0, 0, 0.3989]], "relaxed_in": "r²SCAN", "starting_structure": "a calculated one from the Alexandria database"}, "ground_state": {"method": "r²SCAN", "program": "dft", "energy_above_hull_meV_per_atom": 23}, "notes_on_the_results": {"notes": ["By their coarse meshes of k-points, the list's energies can be several meV off.", "Spins are opposed in all of the Cr–Cr pairs at 3.97 Å and in none at 5.62 Å. The spins form alternating (111) layers, 2.8 Å apart.", "This is the lowest state found from six collinear starts. The list's distances and energies, per Cr, are from rougher runs with fewer k-points, on the structure relaxed from parallel spins. With the two compared states relaxed and with the full k-points, this state lies 125 meV per Cr below parallel spins. The list leaves out further states, from +0.7 up."]}}